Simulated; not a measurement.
{"formula": "Ca2Cu2In", "space_group": "Immm", "property": "plasma frequency and Fermi velocity", "method": {"name": "r²SCAN", "program": "The DFT code and BoltzTraP2 26.3.1", "known_error": "In our tests on 28 metals, its plasma frequencies missed the measured ones by 13% in the median and were mostly too high, most of all in the magnets Fe and FeSn, at 1.7 and 2.6 times the measured."}, "notes": ["BoltzTraP2 interpolated the bands from 298 irreducible k-points. The sums over the Fermi surface are at 300 K, without spin–orbit coupling. The plasma frequency is Drude's, unscreened. All electrons are taken to have one mean free path λ, which isn't calculated. Correlations that make electrons heavier are left out."], "values": {"plasma_frequency_eV": 4.18, "rms_fermi_velocity_1e5_m_per_s": 6.34, "resistivity_times_mean_free_path_1e-16_ohm_m2": 19.8, "lowest_plasma_frequency_eV": 2.87, "highest_plasma_frequency_eV": 5.31, "resistivity_times_mean_free_path_along_best_axis_1e-16_ohm_m2": 13.8, "resistivity_times_mean_free_path_along_worst_axis_1e-16_ohm_m2": 35.3}, "structure": {"cell": {"a": 4.347, "b": 5.742, "c": 8.93}, "sites": [["Ca", "4i", 0, 0, 0.2981], ["Cu", "4g", 0, 0.285, 0], ["In", "2b", 0, 0.5, 0.5]], "relaxed_in": "r²SCAN", "starting_structure": "a calculated one from the Open Quantum Materials Database"}, "ground_state": {"method": "r²SCAN", "program": "dft", "energy_above_hull_meV_per_atom": 22, "magnetic_order": "none"}, "notes_on_the_results": {"notes": ["The plasma frequency is 5.31 eV along a, 3.99 along b and 2.87 along c, with a root mean square of 4.18. On their own k-mesh, these sums have 0.37 states per eV and atom at the Fermi level.", "The resistivity times λ is 13.8 × 10⁻¹⁶ Ω m² along a, 19.8 along b and 35.3 along c, with a harmonic mean of 19.8."]}, "run_times": {"this_property": ["r²SCAN single point with band energies, 2 runs (5 atoms, 576 k-points): 14 s (bands at 136 k-points) and 17 s (bands at 298 k-points) on 4 vCPUs (AMD EPYC).", "r²SCAN single point with band energies (5 atoms, 576 k-points, bands at 320 k-points): 9 s on 16 vCPUs (AMD EPYC).", "BoltzTraP2, band interpolation and Boltzmann transport, 2 runs (5 atoms): 9 s (4 bands, 136 irreducible k-points) and 15 s (5 bands, 298 irreducible k-points) on 4 vCPUs (Intel Xeon).", "Together these used 6.1 vCPU-minutes."]}}